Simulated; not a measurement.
{"formula": "C10H14N2O2S", "space_group": "P-1", "property": "Bader charges", "method": {"name": "r²SCAN+rVV10, with Bader's analysis of the density", "program": "our DFT code", "known_error": "In our tests on over 100 crystals, our DFT code's and VASP's mean charges of an element differed by 0.01 e in the median, and by about 0.3 e at most, in perchlorates, where our DFT code's match a calculation with all the electrons."}, "notes": ["Sites are numbered by element in the order of the structure's list, and are given only where an element's atoms differ by 0.05 e or more.", "A Bader charge is not an oxidation state: in a salt it's usually smaller, and in an alloy it also counts how the atoms share the space.", "Our own script averages the atoms' charges, and gives any maximum of the density on a bond between two like atoms of a non-metal or metalloid to those atoms.", "The remaining notes are on the crystal's structure and ground state.", "In a crystal of molecules, the gap in r²SCAN+rVV10 was typically 35 to 45% narrower than by G₀W₀ in our tests."], "structure": {"cell": {"a": 8.029, "b": 8.129, "c": 9.824, "alpha": 76.89, "beta": 76.97, "gamma": 62.7}, "sites": [["C", "2i", -0.0143, 0.2325, 0.4473], ["C", "2i", 0.0055, 0.328, 0.3124], ["C", "2i", 0.1129, 0.1948, 0.5379], ["C", "2i", 0.1507, 0.3847, 0.2669], ["C", "2i", 0.2347, 0.9234, 0.0694], ["C", "2i", 0.2601, 0.2502, 0.4946], ["C", "2i", 0.321, 0.9807, 0.9264], ["C", "2i", 0.2767, 0.3456, 0.3584], ["C", "2i", 0.3273, 0.7265, 0.1375], ["C", "2i", 0.3996, 0.2078, 0.5909], ["H", "2i", 0.08, 0.2722, 0.0029], ["H", "2i", 0.1267, 0.8128, 0.5201], ["H", "2i", 0.098, 0.1184, 0.6425], ["H", "2i", 0.1655, 0.4569, 0.1607], ["H", "2i", 0.2212, 0.0263, 0.8511], ["H", "2i", 0.2445, 0.7029, 0.2377], ["H", "2i", 0.3441, 0.6308, 0.0676], ["H", "2i", 0.3538, 0.0976, 0.9254], ["H", "2i", 0.3299, 0.2826, 0.6821], ["H", "2i", 0.4504, 0.8648, 0.8894], ["H", "2i", 0.3923, 0.3862, 0.3237], ["H", "2i", 0.4698, 0.693, 0.1549], ["H", "2i", 0.4876, 0.7518, 0.4639], ["H", "2i", 0.5363, 0.9413, 0.3683], ["O", "2i", 0.1883, 0.4551, 0.8935], ["O", "2i", 0.2874, 0.6928, 0.7393], ["N", "2i", -0.0034, 0.2173, 0.0734], ["N", "2i", 0.083, 0.0331, 0.1384], ["S", "2i", 0.1396, 0.6384, 0.8101]], "relaxed_in": "r²SCAN+rVV10", "starting_structure": "a measured one from the Crystallography Open Database"}, "values": {"mean_charges_e": {"C": 0.03, "H": 0.09, "O": -1.39, "N": -0.91, "S": 3.12}, "charges_of_unlike_sites_e": {"C1": -0.01, "C2": -0.21, "C3": -0.03, "C4": -0.03, "C5": 0.71, "C6": -0.01, "C7": -0.05, "C8": -0.03, "C9": -0.02, "C10": -0.02, "H1": 0.47, "H2": 0.09, "H3": 0.08, "H4": 0.08, "H5": 0.07, "H6": 0.04, "H7": 0.03, "H8": 0.04, "H9": 0.04, "H10": 0.04, "H11": 0.09, "H12": 0.06, "H13": 0.03, "H14": 0.04, "N1": -0.98, "N2": -0.84}, "mean_basin_volumes_Å3": {"C": 10.6, "H": 6.4, "O": 18.1, "N": 13.7, "S": 5.7}}, "ground_state": {"method": "r²SCAN+rVV10", "program": "our DFT code", "energy_above_hull_meV_per_atom": 225, "magnetic_order": "none"}, "notes_on_the_results": {"notes": ["The basins leave out 4% of the cell, where the density is under 0.001 electrons per bohr³."]}, "run_times": {"this_property": ["Our DFT code, r²SCAN+rVV10 single point with Bader charges (58 atoms, 80 k-points): 40 s on 16 vCPUs (AMD EPYC)."]}}